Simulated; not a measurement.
{"formula": "La4RuIn", "space_group": "F-43m", "property": "relaxed structure and formation energy", "method": {"name": "r²SCAN", "program": "dft", "known_error": "On alloys and other crystals with few anions or none in our tests, it missed measured formation enthalpies by 0.05 eV per atom and volumes by 1.5% on average. Its competing phases and elements may have used any of our builds. Put on one zero, their energies agreed within 0.13 meV per atom in nine of ten, but about one magnetic run in fifty ended in another state."}, "notes": ["A learned potential took the relaxation's first steps, and DFT finished it. No distortion of lower symmetry was looked for, except any that an order of spins or orbitals brings, so the crystal may be unstable against one.", "The hull is built from a list of measured and predicted phases of these elements, in the same method. Most of those were relaxed by a learned potential and then loosely by DFT, which in a few left the potential's cell as it was.", "In our tests the cohesive energies of 22 transition metals missed by 0.4 eV per atom on average, and a compound carries its elements' errors in proportion.", "The states at the Fermi level are averaged over about 0.1 eV.", "A label such as La1 counts that element's sites, in the structure's order.", "The formation energy is relative to double hcp La, hcp Ru and tetragonal In.", "Our list of phases has no other structure of this formula, so none was compared."], "values": {"formation_energy_eV_per_atom": -0.426, "energy_above_hull_meV_per_atom": 9, "cohesive_energy_eV_per_atom": 4.5, "band_gap_eV": 0.0, "states_at_fermi_level_per_eV_per_atom": 0.71, "unenhanced_sommerfeld_coefficient_mJ_per_K2_per_mol_of_atoms": 1.68, "density_g_per_cm3": 7.11, "volume_Å3_per_atom": 30.02, "magnetic_order": "none", "dimensions_of_bonding": 3, "is_polar": false, "nearest_neighbours_Å": {"La–Ru": 2.84, "In–In": 3.2, "La–In": 3.45}, "neighbours": {"La1": "3 Ru at 3.02 Å, 9 La (3 at 3.58, 3 at 3.80 and 3 at 3.89 Å) and 3 In at 3.63 Å", "La2": "2 In at 3.45 Å, 10 La (2 at 3.58, 4 at 3.75 and 4 at 3.86 Å) and 2 Ru at 3.59 Å", "La3": "2 Ru at 2.84 Å (148° apart), 2 In at 3.64 Å and 10 La (4 at 3.75, 2 at 3.80 and 4 at 3.84 Å)", "Ru": "9 La (3 at 2.84, 3 at 3.02 and 3 at 3.59 Å)", "In": "3 In at 3.20 Å and 9 La (3 at 3.45, 3 at 3.63 and 3 at 3.64 Å) [icosahedron]"}, "lowest_mixture_of_other_formulas": [{"formula": "La3RuIn", "space_group": "P6_3/mmc", "share_of_atoms": 0.476, "formation_energy_eV_per_atom": -0.502, "structure_is_from": "OQMD"}, {"formula": "La8RuIn3", "space_group": "P6_3mc", "share_of_atoms": 0.286, "formation_energy_eV_per_atom": -0.482, "structure_is_by_analogy": true}, {"formula": "La4Ru", "space_group": "I4_1/amd", "share_of_atoms": 0.238, "formation_energy_eV_per_atom": -0.244, "structure_is_from": "Alexandria"}], "energy_above_that_mixture_meV_per_atom": 9}, "structure": {"cell": {"a": 14.231}, "sites": [["La", "16e", 0.0966, 0.0966, 0.0966], ["La", "24f", 0.3081, 0, 0], ["La", "24g", 0.5591, 0.25, 0.25], ["Ru", "16e", 0.8857, 0.8857, 0.8857], ["In", "16e", 0.3295, 0.3295, 0.3295]], "relaxed_in": "r²SCAN", "before_relaxation": {"source": "a calculated one from the Alexandria database", "space_group": "F-43m", "cell": {"a": 14.241}, "sites": [["La", "16e", 0.0966, 0.0966, 0.0966], ["La", "24f", 0.3083, 0, 0], ["La", "24g", 0.5584, 0.25, 0.25], ["Ru", "16e", 0.8866, 0.8866, 0.8866], ["In", "16e", 0.3301, 0.3301, 0.3301]]}}, "notes_on_the_results": {"notes": ["The relaxed crystal is itself among the listed phases, one from Alexandria.", "No lower state came from starting with parallel or opposed spins."]}, "run_times": {"relaxation_and_ground_state": ["The learned potential PET-MAD, first guess at the structure, which DFT may not use (24 atoms): 10 s on 4 vCPUs (Intel Xeon).", "r²SCAN single point, 3 runs (24 atoms): from 59 s (4×4×4 k-mesh, light settings) to 81 s (5×5×5 k-mesh) on 4 vCPUs (Intel Xeon), summing to 3.5 min.", "r²SCAN single point, 8 runs (spin-polarised, light settings): from 20 s (24 atoms, 4×4×4 k-mesh) to 5.2 min (48 atoms, 32 k-points) on 16 vCPUs, summing to 12 min.", "r²SCAN relaxation (24 atoms, 4×4×4 k-mesh, 5 steps): 18 s on 16 vCPUs (AMD EPYC).", "r²SCAN single point with band energies (24 atoms, 4×4×4 k-mesh, bands at 32 k-points): 69 s on 16 vCPUs (Intel Xeon).", "Together these used 3.7 vCPU-hours."]}}